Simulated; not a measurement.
{"formula": "Pb3BiV3O12", "space_group": "Cc", "property": "formation and cohesive energy", "units": {"formation energy": "eV per atom", "cohesive energy": "eV per atom"}, "notes": ["These energies are for 0 K, without zero-point motion, and without spin–orbit coupling unless their method names it.", "The starting structure is a calculated one from the Materials Project, with 38 atoms in the primitive cell.", "The real crystal is cubic, with Pb and Bi mixed on one site. This is an ordered model of it.", "The ground states with a U are in PBE+U (U = 2.4 eV on V).", "A method without structure_from relaxed the crystal itself. Its time sums all of its runs on this crystal, with any search of magnetic orders. A method with structure_from starts from that ground state, whose runs its time leaves out, and so does one with relaxed_again_from, which then relaxes the crystal by its own method. Runs on elements and free atoms, which many crystals share, are mostly left out too. Machines differ, so like runs' times can differ severalfold. K-points are counted before symmetry."], "calculated": {"the local density approximation": [{"method": "LDA", "program": "our DFT code", "notes": ["Its PAW files were made for PBE, and in tests two programs' LDA formation energies typically differed by 0.01 eV per atom, and by 0.02 in oxides."], "values": {"formation energy": -2.157}, "vCPU_hours": 0.8, "longest_run": "Our DFT code, LDA single point with band energies (38 atoms, 3×3×3 k-mesh, bands at 40 k-points): 42 s on 16 vCPUs (Intel Xeon)"}], "GGAs": [{"method": "BLYP", "program": "our DFT code", "values": {"formation energy": -2.096}, "vCPU_hours": 0.64, "longest_run": "Our DFT code, BLYP single point with band energies (38 atoms, 16 k-points, bands at 56 k-points): 30 s on 16 vCPUs (AMD EPYC)"}, {"method": "PBE", "program": "VASP 6.6.1", "values": {"formation energy": -1.953}}, {"method": "PBE", "program": "our DFT code", "values": {"formation energy": -1.954}, "vCPU_hours": 0.68, "longest_run": "Our DFT code, PBE single point with band energies (38 atoms, 3×3×3 k-mesh, bands at 62 k-points): 42 s on 16 vCPUs (AMD EPYC)"}, {"method": "PBEsol", "program": "our DFT code", "values": {"formation energy": -1.96}, "vCPU_hours": 0.83, "longest_run": "Our DFT code, PBEsol relaxation (38 atoms, 3×3×3 k-mesh, 7 steps): 65 s on 16 vCPUs (AMD EPYC)"}, {"method": "PBEsol", "program": "VASP 6.6.1", "values": {"formation energy": -1.965}}, {"method": "revPBE", "program": "our DFT code", "values": {"formation energy": -1.857}, "vCPU_hours": 0.7, "longest_run": "Our DFT code, revPBE single point (38 atoms, 60 k-points): 36 s on 16 vCPUs (Intel Xeon)"}, {"method": "RPBE", "program": "our DFT code", "values": {"formation energy": -1.867}, "vCPU_hours": 0.93, "longest_run": "Our DFT code, RPBE relaxation (38 atoms, 3×3×3 k-mesh, 9 steps): 1.7 min on 16 vCPUs (Intel Xeon)"}], "GGAs with dispersion forces": [{"method": "BEEF-vdW", "program": "VASP 6.6.1", "values": {"formation energy": -1.986}}, {"method": "optB86b-vdW", "program": "VASP 6.6.1", "values": {"formation energy": -2.056}}, {"method": "optB88-vdW", "program": "VASP 6.6.1", "values": {"formation energy": -2.137}}, {"method": "PBE+D3", "program": "our DFT code", "values": {"formation energy": -1.936}, "vCPU_hours": 0.8, "longest_run": "Our DFT code, PBE+D3 single point with band energies (38 atoms, 3×3×3 k-mesh, bands at 29 k-points): 39 s on 16 vCPUs (AMD EPYC)"}, {"method": "rev-vdW-DF2", "program": "VASP 6.6.1", "values": {"formation energy": -2.051}}, {"method": "revPBE+D3", "program": "our DFT code", "values": {"formation energy": -1.825}, "vCPU_hours": 0.68, "longest_run": "Our DFT code, revPBE+D3 single point with band energies (38 atoms, 3×3×3 k-mesh, bands at 60 k-points): 41 s on 16 vCPUs (AMD EPYC)"}, {"method": "rVV10", "program": "VASP 6.6.1", "values": {"formation energy": -2.098}}, {"method": "vdW-DF-cx", "program": "VASP 6.6.1", "values": {"formation energy": -1.987}}, {"method": "vdW-DF2", "program": "VASP 6.6.1", "values": {"formation energy": -2.247}}, {"method": "vdW-DF3-opt2", "program": "VASP 6.6.1", "values": {"formation energy": -2.077}}], "meta-GGAs": [{"method": "LAK", "program": "VASP 6.6.1", "values": {"formation energy": -2.192}, "notes_on_the_results": {"notes": ["Its formation energy is from fcc Pb (space group Fm-3m), rhombohedral Bi (space group R-3m), bcc V (space group Im-3m, antiferromagnetic in LAK, unlike the real metal) and O₂ molecules."]}}, {"method": "MS2", "program": "VASP 6.6.1", "values": {"formation energy": -1.942}}, {"method": "revTPSS", "program": "VASP 6.6.1", "notes": ["In our tests this functional took one or more elements, which it isn't run on, to energies that seem too low by over 0.1 eV per atom. A compound could do the same."], "values": {"formation energy": -1.89}}, {"method": "r²SCAN", "program": "our DFT code", "values": {"formation energy": -2.103, "cohesive energy": 5.2}, "vCPU_hours": 0.99, "longest_run": "Our DFT code, r²SCAN single point with band energies (38 atoms, 3×3×3 k-mesh, bands at 61 k-points): 67 s on 16 vCPUs (AMD EPYC)"}, {"method": "r²SCAN", "program": "VASP 6.6.1", "values": {"formation energy": -2.11, "cohesive energy": 5.18}}, {"method": "r²SCAN", "program": "ABINIT 10.8.3", "notes": ["With this program's PAW files, the formation energies of some oxides, nitrides and fluorides lay 0.04 to 0.07 eV per atom from another program's in tests."], "values": {"formation energy": -2.074}}, {"method": "r²SCAN+D3", "program": "our DFT code", "values": {"formation energy": -2.098}, "vCPU_hours": 0.94, "longest_run": "Our DFT code, r²SCAN+D3 single point with band energies (38 atoms, 3×3×3 k-mesh, bands at 61 k-points): 46 s on 16 vCPUs (AMD EPYC)"}, {"method": "r²SCAN+D4", "program": "our DFT code", "values": {"formation energy": -2.136}, "vCPU_hours": 0.73, "longest_run": "Our DFT code, r²SCAN+D4 single point with band energies (38 atoms, 3×3×3 k-mesh, bands at 61 k-points): 43 s on 16 vCPUs (AMD EPYC)"}, {"method": "r²SCAN+rVV10", "program": "our DFT code", "values": {"formation energy": -2.125, "cohesive energy": 5.33}, "vCPU_hours": 0.74, "longest_run": "Our DFT code, r²SCAN+rVV10 single point with band energies (38 atoms, 3×3×3 k-mesh, bands at 61 k-points): 35 s on 16 vCPUs (AMD EPYC)"}, {"method": "SCAN", "program": "VASP 6.6.1", "values": {"formation energy": -2.059}, "notes_on_the_results": {"notes": ["Its formation energy is from fcc Pb (space group Fm-3m), rhombohedral Bi (space group R-3m), bcc V (space group Im-3m, ferromagnetic in SCAN, unlike the real metal) and O₂ molecules."]}}, {"method": "r²SCAN+rVV10, corrected for spin–orbit coupling", "program": "our DFT code", "structure_from": "r²SCAN+rVV10", "spin_orbit_shift_from": {"formation energy": "r²SCAN+rVV10+SOC in our DFT code"}, "values": {"formation energy": -2.048}, "vCPU_hours": 0.33, "longest_run": "Our DFT code, r²SCAN+rVV10+SOC single point with band energies (38 atoms, 16 k-points, bands at 14 k-points): 75 s on 16 vCPUs (AMD EPYC)"}, {"method": "r²SCAN, corrected for spin–orbit coupling", "program": "our DFT code", "structure_from": "r²SCAN", "spin_orbit_shift_from": {"formation energy": "r²SCAN+SOC in our DFT code"}, "values": {"formation energy": -2.025}, "vCPU_hours": 0.33, "longest_run": "Our DFT code, r²SCAN+SOC single point with band energies (38 atoms, 16 k-points, bands at 13 k-points): 75 s on 16 vCPUs (AMD EPYC)"}], "functionals with a Hubbard U": [{"method": "PBE+U", "program": "our DFT code", "is_fitted_to_such_measurements": true, "notes": ["The reference energies of O₂, F₂, Cl₂ and each metal with a U, and most values of U, were fitted to measured formation enthalpies, which may have included this crystal's."], "values": {"formation energy": -2.094}, "vCPU_hours": 0.77, "longest_run": "Our DFT code, PBE+U single point with band energies (38 atoms, 60 k-points, bands at 62 k-points): 51 s on 16 vCPUs (AMD EPYC)"}], "hybrid functionals": [{"method": "B3LYP", "program": "our DFT code", "values": {}, "vCPU_hours": 1.8, "longest_run": "Our DFT code, B3LYP relaxation (38 atoms, 2×2×2 k-mesh, 8 steps): 2.1 min on 16 vCPUs (Intel Xeon)"}, {"method": "HSE06", "program": "our DFT code", "values": {"formation energy": -1.961}, "vCPU_hours": 2.4, "longest_run": "Our DFT code, HSE06 single point with band energies (38 atoms, 8 k-points, bands at 4 k-points): 2.2 min on 16 vCPUs (Intel Xeon)", "notes_on_the_results": {"notes": ["Its formation energy is from fcc Pb (space group Fm-3m), rhombohedral Bi (space group R-3m), bcc V (space group Im-3m, ferromagnetic in the lowest state that our search found in HSE06, unlike the real metal; the moments lower it by about 35 meV per atom) and O₂ molecules."]}}, {"method": "HSE06+D3", "program": "our DFT code", "values": {"formation energy": -1.906}, "vCPU_hours": 1.6, "longest_run": "Our DFT code, HSE06 single point with band energies (38 atoms, 3×3×3 k-mesh, bands at 3 k-points): 59 s on 32 vCPUs (AMD EPYC)", "notes_on_the_results": {"notes": ["Its formation energy is from fcc Pb (space group Fm-3m), rhombohedral Bi (space group R-3m), bcc V (space group Im-3m, ferromagnetic in the lowest state that our search found in HSE06+D3, unlike the real metal; the moments lower it by about 35 meV per atom) and O₂ molecules."]}}, {"method": "HSEsol", "program": "our DFT code", "values": {"formation energy": -1.984}, "vCPU_hours": 8.1, "longest_run": "Our DFT code, HSEsol relaxation (38 atoms, 2×2×2 k-mesh, 7 steps): 18 min on 16 vCPUs (Intel Xeon)", "notes_on_the_results": {"notes": ["Its formation energy is from fcc Pb (space group Fm-3m), rhombohedral Bi (space group R-3m), bcc V (space group Im-3m, ferromagnetic in the lowest state that our search found in HSEsol, unlike the real metal) and O₂ molecules."]}}, {"method": "PBE0", "program": "our DFT code", "values": {}, "vCPU_hours": 1.8, "longest_run": "Our DFT code, PBE0 single point with band energies (38 atoms, 8 k-points, bands at 4 k-points): 98 s on 16 vCPUs (AMD EPYC)"}, {"method": "r²SCAN0", "program": "our DFT code", "values": {}, "vCPU_hours": 2.8, "longest_run": "Our DFT code, r²SCAN0 relaxation (38 atoms, 2×2×2 k-mesh, 8 steps): 3.9 min on 16 vCPUs (Intel Xeon)"}, {"method": "r²SCANh", "program": "our DFT code", "values": {}, "vCPU_hours": 2.5, "longest_run": "Our DFT code, r²SCANh single point with band energies (38 atoms, 3×3×3 k-mesh, bands at 4 k-points): 2.1 min on 32 vCPUs (AMD EPYC)"}, {"method": "HSE06, corrected for spin–orbit coupling", "program": "our DFT code", "structure_from": "HSE06", "spin_orbit_shift_from": {"formation energy": "r²SCAN+SOC in our DFT code"}, "values": {"formation energy": -1.884}, "vCPU_hours": 6.1, "longest_run": "Our DFT code, HSE06+SOC single point with band energies (38 atoms, 8 k-points, bands at 4 k-points): 43 min on 8 vCPUs (AMD EPYC)", "notes_on_the_results": {"notes": ["Its formation energy is from fcc Pb (space group Fm-3m), rhombohedral Bi (space group R-3m), bcc V (space group Im-3m, ferromagnetic in the lowest state that our search found in HSE06, unlike the real metal; the moments lower it by about 35 meV per atom) and O₂ molecules."]}}]}, "without_a_value": [{"methods": ["AM05 in VASP"], "why": "It ran, and gave no value of this that we count. Its report says: Elemental O couldn't be calculated in AM05, so there is no formation energy."}, {"methods": ["r²SCAN-L in VASP"], "why": "Our set-up doesn't run it."}, {"methods": ["OFR2 in VASP"], "why": "Our set-up doesn't run it."}]}